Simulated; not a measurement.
{"formula": "Ca3Ag2Sn", "space_group": "P4/mmm", "property": "electric field gradients and quadrupole couplings", "method": {"name": "r²SCAN", "program": "dft", "known_error": "In our tests on 74 crystals, 83 quadrupole couplings of various elements lay typically 10% from the measured ones, and within 25% four times in five, though small ones can be far off."}, "notes": ["The gradients are for atoms at rest. Vzz is the tensor's principal value of largest size. A coupling is the size of eQVzz/h, for the isotope's tabulated quadrupole moment Q (Stone, IAEA, INDC(NDS)-0833, 2021). A site's number counts its element's sites in the structure's order.", "Spin–orbit coupling is left out, which can move the gradients at and beside Sn. In our tests it moved some heavy elements' by next to nothing, and Bi's in Bi₂Se₃ by over half."], "caution": "Some of these results are doubtful; see the notes after them.", "structure": {"cell": {"a": 3.684, "c": 11.495}, "sites": [["Ca", "1a", 0, 0, 0], ["Ca", "2g", 0, 0, 0.3224], ["Ag", "2h", 0.5, 0.5, 0.1607], ["Sn", "1d", 0.5, 0.5, 0.5]], "relaxed_in": "r²SCAN", "starting_structure": "a calculated one from the Alexandria database"}, "values": {"sites": {"Ca1": {"Vzz_1e21_V_per_m2": -1.0, "asymmetry": 0.0, "Vzz_axis": "along c", "isotope": "43Ca", "quadrupole_coupling_size_MHz": 0.982, "highest_NQR_line_MHz": 0.21}, "Ca2": {"Vzz_1e21_V_per_m2": -0.59, "asymmetry": 0.0, "Vzz_axis": "along c", "isotope": "43Ca", "quadrupole_coupling_size_MHz": 0.587, "highest_NQR_line_MHz": 0.126}, "Ag": {"Vzz_1e21_V_per_m2": 3.24, "asymmetry": 0.0}, "Sn": {"Vzz_1e21_V_per_m2": -16.2, "asymmetry": 0.0}}}, "ground_state": {"method": "r²SCAN", "program": "dft", "energy_above_hull_meV_per_atom": 90, "magnetic_order": "none"}, "notes_on_the_results": {"notes": ["At Ag and Sn, a coarser mesh of k-points may change the gradient by up to a quarter, or by 0.04 × 10²¹ V/m² where it is small.", "The remaining notes are on the crystal's structure and ground state.", "Another structure of this formula, one from Alexandria in space group P-3m1, lies 51 meV per atom below the crystal."]}, "run_times": {"this_property": ["r²SCAN single point with electric field gradients (6 atoms, 2,420 k-points): 12 s on 16 vCPUs (Intel Xeon).", "r²SCAN single point with electric field gradients (6 atoms, 1,152 k-points): 31 s on 4 vCPUs (Intel Xeon).", "Together these used 5.3 vCPU-minutes."]}}